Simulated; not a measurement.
{"formula": "Ba2Pd3As2", "space_group": "P2_1/c", "property": "plasma frequency and Fermi velocity", "method": {"name": "r²SCAN+rVV10", "program": "The DFT code and BoltzTraP2 26.3.1", "known_error": "In our tests on 28 metals, its plasma frequencies missed the measured ones by 13% in the median and were mostly too high, most of all in the magnets Fe and FeSn, at 1.7 and 2.6 times the measured."}, "notes": ["BoltzTraP2 interpolated the bands from 3506 irreducible k-points. The sums over the Fermi surface are at 300 K, without spin–orbit coupling. The plasma frequency is Drude's, unscreened. All electrons are taken to have one mean free path λ, which isn't calculated. Correlations that make electrons heavier are left out."], "caution": "Some of these results are doubtful; see the notes after them.", "structure": {"cell": {"a": 6.569, "b": 6.879, "c": 8.363, "beta": 112.03}, "sites": [["Ba", "4e", 0.2026, 0.1184, 0.3864], ["Pd", "2a", 0, 0, 0], ["Pd", "4e", 0.4113, 0.5881, 0.3433], ["As", "4e", 0.3311, 0.6908, 0.6024]], "relaxed_in": "r²SCAN+rVV10", "starting_structure": "a calculated one from the Alexandria database"}, "values": {"plasma_frequency_eV": 1.16, "rms_fermi_velocity_1e5_m_per_s": 2.97, "resistivity_times_mean_free_path_1e-16_ohm_m2": 117, "lowest_plasma_frequency_eV": 0.76, "highest_plasma_frequency_eV": 1.5, "resistivity_times_mean_free_path_along_best_axis_1e-16_ohm_m2": 81.0, "resistivity_times_mean_free_path_along_worst_axis_1e-16_ohm_m2": 212}, "ground_state": {"method": "r²SCAN+rVV10", "program": "dft", "energy_above_hull_meV_per_atom": 60, "magnetic_order": "none"}, "notes_on_the_results": {"notes": ["The plasma frequency is 1.50 eV at 16° from c, 1.12 along b and 0.76 at 16° from the normal to the bc plane, with a root mean square of 1.16. On their own k-mesh, these sums have 0.15 states per eV and atom at the Fermi level.", "The resistivity times λ is 81.0 × 10⁻¹⁶ Ω m² at 15° from c, 116 along b and 212 at 15° from the normal to the bc plane, with a harmonic mean of 117.", "In this method it has few carriers, whose number rests on a slight overlap of the bands, so these figures are only rough."]}, "run_times": {"this_property": ["r²SCAN+rVV10 single point with band energies, 13 runs (14 atoms, 150 k-points): from 19 s (bands at 70 k-points) to 64 s (bands at 623 k-points) on 16 vCPUs, summing to 9.2 min.", "BoltzTraP2, band interpolation and Boltzmann transport, 4 runs (14 atoms, 4 bands): from 2 s (70 irreducible k-points) to 8 s (1,246 irreducible k-points) on 4 vCPUs (AMD EPYC), summing to 16 s.", "BoltzTraP2, band interpolation and Boltzmann transport (14 atoms, 4 bands, 3,506 irreducible k-points): 41 s on 32 vCPUs (AMD EPYC).", "Together these used 2.8 vCPU-hours."]}}